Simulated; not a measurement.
{"formula": "Ni5Zn2", "space_group": "Cccm", "property": "relaxed structure and formation energy", "method": {"name": "r²SCAN", "program": "dft", "known_error": "On magnetic metals in our tests, it missed measured formation enthalpies by 0.08 eV per atom and volumes by 2% on average. Its competing phases and elements may have used any of our builds. Put on one zero, their energies agreed within 0.13 meV per atom in nine of ten, but about one magnetic run in fifty ended in another state."}, "notes": ["A learned potential took the relaxation's first steps, and DFT finished it. No distortion of lower symmetry was looked for, except any that an order of spins or orbitals brings, so the crystal may be unstable against one.", "The hull is built from a list of measured and predicted phases of these elements, in the same method. Most of those were relaxed by a learned potential and then loosely by DFT, which in a few left the potential's cell as it was.", "In our tests the cohesive energies of 22 transition metals missed by 0.4 eV per atom on average, and a compound carries its elements' errors in proportion.", "The states at the Fermi level are averaged over about 0.1 eV.", "A label such as Ni1 counts that element's sites, in the structure's order.", "The formation energy is relative to ferromagnetic fcc Ni and hcp Zn.", "Our list of phases has no other structure of this formula, so none was compared."], "caution": "Some of these results are doubtful; see the notes after them.", "structure": {"cell": {"a": 6.004, "b": 10.78, "c": 4.998}, "sites": [["Ni", "4a", 0, 0, 0.25], ["Ni", "8h", 0, 0.2285, 0.25], ["Ni", "8l", 0.2201, 0.377, 0], ["Zn", "8l", 0.1949, 0.6061, 0]], "relaxed_in": "r²SCAN", "before_relaxation": {"source": "a calculated one from the Alexandria database", "space_group": "Cccm", "cell": {"a": 6.091, "b": 10.945, "c": 5.045}, "sites": [["Ni", "4a", 0, 0, 0.25], ["Ni", "8h", 0, 0.2287, 0.25], ["Ni", "8l", 0.2208, 0.3761, 0], ["Zn", "8l", 0.1931, 0.605, 0]]}}, "values": {"formation_energy_eV_per_atom": -0.035, "energy_above_hull_meV_per_atom": 110, "cohesive_energy_eV_per_atom": 3.78, "band_gap_eV": 0.0, "states_at_fermi_level_per_eV_per_atom": 0.88, "unenhanced_sommerfeld_coefficient_mJ_per_K2_per_mol_of_atoms": 2.07, "density_g_per_cm3": 8.71, "volume_Å3_per_atom": 11.55, "magnetic_order": "ferromagnetic", "kind_of_order_is_decided_in_this_method": true, "net_moment_μB_per_formula_unit": 1.79, "dimensions_of_bonding": 3, "is_polar": false, "nearest_neighbours_Å": {"Ni–Ni": 2.38, "Ni–Zn": 2.47}, "neighbours": {"Ni1": "8 Ni (2 at 2.46, 4 at 2.48 and 2 at 2.50 Å) and 4 Zn at 2.49 Å [cuboctahedron]", "Ni2": "7 Ni at 2.38 to 2.50 Å and 4 Zn (2 at 2.47 and 2 at 2.58 Å)", "Ni3": "7 Ni at 2.38 to 2.76 Å and 4 Zn (1 at 2.47, 1 at 2.50 and 2 at 2.51 Å)", "Zn": "10 Ni at 2.47 to 2.58 Å"}, "shortest_distances_of_other_pairs_Å": {"Zn–Zn": 3.17}, "lowest_mixture_of_other_formulas": [{"formula": "NiZn", "space_group": "P4/mmm", "share_of_atoms": 0.571, "formation_energy_eV_per_atom": -0.254, "structure_is_from": "the Materials Project"}, {"formula": "Ni", "share_of_atoms": 0.429}], "energy_above_that_mixture_meV_per_atom": 110}, "notes_on_the_results": {"notes": ["DFT often gives a metal weak moments that the real one lacks, so this one's may not be real."]}, "run_times": {"relaxation_and_ground_state": ["The learned potential PET-OMat, first guess at the structure, which DFT may not use (14 atoms): 17 s on 4 vCPUs (Intel Xeon).", "r²SCAN single point, 2 runs (14 atoms): 24 s (75 k-points, spin-polarised) and 26 s (300 k-points, light settings) on 4 vCPUs (Intel Xeon).", "r²SCAN single point, 16 runs (spin-polarised): from 12 s (14 atoms, 300 k-points, light settings) to 95 s (28 atoms, 144 k-points, light settings) on 16 vCPUs (Intel Xeon), summing to 11 min.", "r²SCAN relaxation, 2 runs (spin-polarised): 40 s (14 atoms, 252 k-points, 6 steps) and 3.8 min (28 atoms, 288 k-points, 5 steps) on 16 vCPUs (Intel Xeon).", "r²SCAN single point, 6 runs (14 atoms, 300 k-points, spin-polarised, light settings): 2.7 to 10 min each on 16 vCPUs (Intel Xeon), summing to 39 min.", "r²SCAN single point with band energies (14 atoms, 576 k-points, bands at 218 k-points, spin-polarised): 71 s on 16 vCPUs (Intel Xeon).", "Together these used 15 vCPU-hours."]}}